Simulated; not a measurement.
{"formula": "BaGeSe2", "space_group": "Pmc2_1", "property": "large polarons", "method": {"name": "r²SCAN+rVV10, by Fröhlich's model and Feynman's solution of it, from the band masses, the Born charges and the vibrations at Γ, with the response to a field in r²SCAN", "program": "dft", "known_error": "In our tests on six simple semiconductors and halides, the electrons' coupling lay within 20% of the value that follows from measurements in five (listed by Devreese, arXiv:cond-mat/0004497) and was half of it in CuCl (whose measured phonon we took from memory), and holes, edges of d or f bands and compounds of Pb, Bi or Po weren't tested."}, "notes": ["Spin–orbit coupling is left out. Where an edge is made of the levels of Se, other than s levels, it can change that carrier's mass severalfold, and the other values change with the mass.", "Masses are in electron masses, at the polar phonons' energy from each band edge, and α is the Fröhlich coupling. The model leaves out short-range forces, which can trap a carrier whatever its α.", "Here k is in the reciprocal vectors of the cell that is given."], "caution": "Some of these results are doubtful; see the notes after them.", "values": {"electron_frohlich_coupling": 1.18, "electron_polaron_binding_meV": 24, "electron_polaron_mass_m_e": 0.61, "hole_frohlich_coupling": 1.46, "hole_polaron_binding_meV": 30, "hole_polaron_mass_m_e": 1.0, "mean_longitudinal_polar_phonon_meV": 20}, "structure": {"cell": {"a": 4.284, "b": 4.554, "c": 11.793}, "sites": [["Ba", "2a", 0, 0.2101, 0], ["Ge", "2b", 0.5, 0.3822, 0.2296], ["Se", "2a", 0, 0.277, 0.716], ["Se", "2b", 0.5, 0.2936, 0.43]], "relaxed_in": "r²SCAN+rVV10", "starting_structure": "a calculated one from the Open Quantum Materials Database"}, "ground_state": {"method": "r²SCAN+rVV10", "program": "dft", "energy_above_hull_meV_per_atom": 82, "magnetic_order": "none"}, "notes_on_the_results": {"notes": ["ε∞ is 8.36 and ε₀ is 19.0, and 1/ε∞ − 1/ε₀, as a mean over directions, is 0.0623. The longitudinal polar modes that screen most lie between 14 and 32 meV.", "Electrons, at the zone-boundary point k = (0, 0.5, 0): the conductivity mass is 0.48, and α uses ⟨√m⟩² = 0.51. Summed over the polar modes, α is 1.18, and with a mean phonon of 20 meV the length √(ħ/2mω) is 19.4 Å. The polaron is bound by 24.0 meV, and its mass is 0.61.", "Holes, at a point near k = (0.1, 0.5, 0): the conductivity mass is 0.73, and α uses ⟨√m⟩² = 0.82. Summed over the polar modes, α is 1.46, and with a mean phonon of 20 meV the length √(ħ/2mω) is 15.3 Å. The polaron is bound by 29.5 meV, and its mass is 1.0. With the band's anisotropy, the coupling is taken to add to the polaron's mass as α = 1.75 would in a round band. By direction and band, the masses run from about 0.46 to 2.1 or more, so one mass stands for them only roughly.", "With so narrow a calculated gap, ε∞ and a light band's mass can be far off, and the polarons' values with them.", "The remaining notes are on the crystal's structure and ground state.", "At its size, the gap in r²SCAN+rVV10 is typically 20 to 40% too narrow, by our tests, and can be under half the real one."]}, "run_times": {"this_property": ["r²SCAN+rVV10 finite-difference Γ-point phonons with their ground state (8 atoms, 100 k-points): 89 s on 16 vCPUs (Intel Xeon).", "r²SCAN DFPT permittivity and Born charges with their ground state (8 atoms, 100 k-points, 400-point k-mesh for the density and further k-points of its own for the field's response): 80 s on 16 vCPUs (AMD EPYC).", "r²SCAN+rVV10 single point with band energies, 3 runs (8 atoms, 36 k-points): from 8 s (bands at 8 k-points) to 29 s (bands at 56 k-points) on 4 vCPUs (Intel Xeon), summing to 46 s.", "r²SCAN+rVV10 single point with band energies (8 atoms, 36 k-points, bands at 99 k-points): 25 s on 16 vCPUs (Intel Xeon).", "Together these used 55 vCPU-minutes."]}}